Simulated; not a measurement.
{"formula": "BaS", "space_group": "Fm-3m", "property": "relaxed structure and ground state", "method": {"name": "r²SCAN", "program": "dft", "in_general": "The crystal is relaxed with density functional theory in a plane-wave PAW code, using r²SCAN, a meta-GGA functional, with spin. DFT starts from a learned potential's guess (PET-MAD or PET-OMat) where that lies near the starting structure, and from the starting structure too where the guess goes far. A few collinear magnetic orders are tried wherever a moment survives, and the relaxation keeps the starting symmetry unless such an order lowers it. All this is at 0 K, for perfectly ordered crystals, without zero-point energy, spin–orbit coupling, a Hubbard U or long-range dispersion forces."}, "values": {"volume_Å3_per_atom": 33.16, "density_g_per_cm3": 4.24, "formation_energy_eV_per_atom": -2.428, "cohesive_energy_eV_per_atom": 4.92, "band_gap_eV": 2.58, "least_direct_gap_eV": 2.69, "magnetic_order": "none"}, "structure": {"cell": {"a": 6.425}, "sites": [["Ba", "4a", 0, 0, 0], ["S", "4b", 0.5, 0.5, 0.5]], "relaxed_in": "r²SCAN", "starting_structure": "a measured one from the Crystallography Open Database", "before_relaxation": {"space_group": "Fm-3m", "cell": {"a": 6.388}, "sites": [["Ba", "4a", 0, 0, 0], ["S", "4b", 0.5, 0.5, 0.5]]}}, "measured": ["Measured at an unlisted temperature: a = 6.388 Å (Wyckoff, Crystal Structures, volume 1, 1963; COD 9008600). The relaxed volume is 1.8% larger."], "notes_on_the_results": {"notes": ["Relaxed BaS: space group Fm-3m, 2 atoms in the primitive cell, 33.16 Å³ per atom, 4.24 g/cm³", "Neighbours: Ba has 6 S at 3.21 Å [BaS₆ octahedron]. S has 6 Ba at 3.21 Å.", "Formation energy: −2.428 eV per atom, from bcc Ba (space group Im-3m) and orthorhombic S₈ (space group Fddd).", "Magnetism: no moments survive from a start with parallel spins.", "Band gap (r²SCAN): 2.58 eV, indirect, from Γ to X. The least direct gap is 2.69 eV, at X."]}, "run_times": {"this_calculation": ["r²SCAN single point, 2 runs (2 atoms): 2 s (8×8×8 k-mesh) and 4 s (5×5×5 k-mesh, spin-polarised) on 4 vCPUs (Intel Xeon Platinum 8488C).", "r²SCAN relaxation (2 atoms, 5×5×5 k-mesh, 4 steps): 4 s on 4 vCPUs (Intel Xeon 6975P-C).", "r²SCAN single point with band energies, 3 runs (2 atoms, 5×5×5 k-mesh): from 1 s (bands at 12 k-points) to 3 s (bands at 47 k-points) on 4 vCPUs (Intel Xeon), summing to 5 s.", "Together these used 60 vCPU-seconds."]}}